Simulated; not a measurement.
{"formula": "Ag4SF", "space_group": "P-1", "property": "electric field gradients and quadrupole couplings", "method": {"name": "r²SCAN", "program": "dft", "known_error": "In our tests on 74 crystals, 83 quadrupole couplings of various elements lay typically 10% from the measured ones, and within 25% four times in five, though small ones can be far off."}, "notes": ["The gradients are for atoms at rest. Vzz is the tensor's principal value of largest size. A coupling is the size of eQVzz/h, for the isotope's tabulated quadrupole moment Q (Stone, IAEA, INDC(NDS)-0833, 2021). A site's number counts its element's sites in the structure's order.", "The remaining notes are on the crystal's structure and ground state.", "r²SCAN puts Cu's and Ag's filled d levels too high, so such a compound's gap is typically 0.6 to 1.1 eV too narrow, and can close."], "caution": "Some of these results are doubtful; see the notes after them.", "structure": {"cell": {"a": 6.094, "b": 6.18, "c": 6.79, "alpha": 64.32, "beta": 73.22, "gamma": 63.03}, "sites": [["Ag", "2i", 0.0236, 0.2287, 0.1114], ["Ag", "2i", 0.0691, 0.2339, 0.6889], ["Ag", "2i", 0.3118, 0.8361, 0.4829], ["Ag", "2i", 0.3629, 0.7828, 0.0147], ["S", "2i", 0.2783, 0.3002, 0.2865], ["F", "2i", 0.3477, 0.4232, 0.7201]], "relaxed_in": "r²SCAN", "starting_structure": "a calculated one from the Alexandria database"}, "values": {"sites": {"Ag1": {"Vzz_1e21_V_per_m2": -10.7, "asymmetry": 0.18}, "Ag2": {"Vzz_1e21_V_per_m2": 6.57, "asymmetry": 0.74}, "Ag3": {"Vzz_1e21_V_per_m2": -8.68, "asymmetry": 0.2}, "Ag4": {"Vzz_1e21_V_per_m2": 8.12, "asymmetry": 0.77}, "S": {"Vzz_1e21_V_per_m2": 4.0, "asymmetry": 0.9, "Vzz_axis": "at 65° to its shortest bond (to Ag)", "isotope": "33S", "quadrupole_coupling_size_MHz": 6.71, "highest_NQR_line_MHz": 3.79}, "F": {"Vzz_1e21_V_per_m2": 3.42, "asymmetry": 0.3}}}, "ground_state": {"method": "r²SCAN", "program": "dft", "energy_above_hull_meV_per_atom": 29, "magnetic_order": "none"}, "notes_on_the_results": {"notes": ["By Löwdin's projections, S's p orbital along the axis of Vzz holds 1.59 electrons, and the two across it 1.68 each on average. These counts move charge from anions to cations, so they compare only between sites with like neighbours, and to about 0.03 electron. In our tests an imbalance of under 0.2 electron followed the gradient poorly.", "Where the asymmetry is near 1, Vzz's sign and axis say little."]}, "run_times": {"this_property": ["r²SCAN single point with electric field gradients (12 atoms, 180 k-points): 8 s on 16 vCPUs (AMD EPYC).", "r²SCAN single point (12 atoms, 180 k-points): 13 s on 16 vCPUs (AMD EPYC).", "Together these used 5.6 vCPU-minutes."]}}